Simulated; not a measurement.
{"formula": "Ba2V0.5As1.5O7", "space_group": "P-1", "property": "random alloy", "of": {"alloy": "Ba2(V1-xAsx)2O7", "x": 0.75}, "method": {"name": "r²SCAN on a special quasirandom cell of 88 atoms, at 0 K and without the entropy of mixing; the gap is HSE06's without spin–orbit coupling, self-consistent on one k-point, plus what a dense mesh adds in the end members, and with degenerate band edges averaged", "program": "The DFT code, and icet 4.0 for the arrangement"}, "notes": ["In our tests two codes' mixing energies differed by up to 1.3 meV per atom, which here would be 0.04 eV in the interaction parameter.", "The cell holds only 4 V atoms, so it is a rough stand-in for a random alloy.", "The distances are means over each shared site's 4 nearest atoms.", "V could take 4 kinds of site, and which it prefers wasn't sought.", "Coordinates of k are in the reciprocal axes of the conventional cell."], "caution": "Some of these results are doubtful; see the notes after them.", "values": {"band_gap_eV": 5.27, "band_gap_with_spin_orbit_eV": 5.27, "gap_type": null, "bowing_at_this_x_eV": null, "end_members_gaps_in_this_structure_eV": {"Ba2V2O7": 5.15, "Ba2As2O7": 5.59}, "mixing_energy_meV_per_atom": -1.2, "interaction_parameter_eV_per_shared_site": -0.035, "formation_energy_eV_per_atom": -2.473, "density_g_per_cm3": 4.77, "volume_Å3_per_atom": 16.58, "volume_above_vegards_law_percent": 0.1, "mean_nearest_neighbour_distances_Å": {"V–O": 1.72, "As–O": 1.7}}, "structure": {"cell": {"a": 7.406, "b": 7.399, "c": 13.456, "alpha": 82.29, "beta": 87.06, "gamma": 89.62}, "sites": [["Ba", "2i", 0.0859, 0.333, 0.1568], ["Ba", "2i", 0.2341, 0.7355, 0.3467], ["Ba", "2i", 0.3303, 0.2847, 0.86], ["Ba", "2i", 0.3535, 0.8741, 0.6393], [{"V": 0.25, "As": 0.75}, "2i", 0.1581, 0.8072, 0.0858], [{"V": 0.25, "As": 0.75}, "2i", 0.1795, 0.1997, 0.4112], [{"V": 0.25, "As": 0.75}, "2i", 0.2316, 0.4002, 0.6042], [{"V": 0.25, "As": 0.75}, "2i", 0.4281, 0.8001, 0.8928], ["O", "2i", 0.0016, 0.3198, 0.9565], ["O", "2i", 0.0069, 0.1286, 0.3519], ["O", "2i", 0.0686, 0.964, 0.1506], ["O", "2i", 0.0977, 0.2849, 0.5238], ["O", "2i", 0.0858, 0.427, 0.701], ["O", "2i", 0.2955, 0.665, 0.1551], ["O", "2i", 0.2998, 0.3595, 0.3374], ["O", "2i", 0.2941, 0.9146, 0.9803], ["O", "2i", 0.2932, 0.6631, 0.8387], ["O", "2i", 0.3149, 0.0216, 0.4474], ["O", "2i", 0.3033, 0.5947, 0.5387], ["O", "2i", 0.3951, 0.2578, 0.648], ["O", "2i", 0.4013, 0.3074, 0.0494], ["O", "2i", 0.505, 0.0261, 0.1937]], "relaxed_in": "r²SCAN", "starting_structure": "one between the relaxed Ba2V2O7 and Ba2As2O7, both begun in the structure of Ba2V2O7, which is a calculated one from the Materials Project"}, "ground_state": {"method": "r²SCAN", "program": "dft", "energy_above_hull_meV_per_atom": 0}, "notes_on_the_results": {"notes": ["The conduction bottom has only 50% of its weight at Γ, unlike an end member's, so the gap counts as neither direct nor indirect. It may be narrower in a larger cell.", "The bowing has no value, since a band edge is unlike the end members'. Taken as they stand, the gaps would give 1.20 eV.", "That figure is of the gap from near k = (0.07, 0.22, −0.33) to Γ, which is 5.22 eV in Ba2V2O7 and 5.59 in Ba2As2O7.", "The structure is the supercell's average, in Ba2V2O7's symmetry, and the atoms lie up to 0.09 Å from its sites. A learned potential took the relaxation's first steps, and DFT finished it.", "The formation energy is relative to bcc Ba, black As (not its usual form), bcc V and O₂ molecules."], "on_the_method": {"known_error": "In our tests on 35 oxides of early transition metals to which it gave over 4 eV, HSE06's gap was always wider than the measured one, mostly an edge of absorption, by 1.0 eV on average."}}, "run_times": {"this_property": ["The learned potential PET-OMat, first guess at the structure, which DFT may not use (44 atoms): 13 s on 4 vCPUs (AMD EPYC).", "r²SCAN single point, 2 runs (44 atoms): 14 s (18 k-points, spin-polarised) and 22 s (60 k-points) on 16 vCPUs (AMD EPYC).", "r²SCAN relaxation (44 atoms, 18 k-points, 8 steps): 21 s on 16 vCPUs (AMD EPYC).", "r²SCAN single point with band energies, 3 runs (44 atoms, 18 k-points): from 16 s (bands at 15 k-points) to 51 s (bands at 96 k-points) on 16 vCPUs (AMD EPYC), summing to 1.8 min.", "The learned potential PET-MAD, first guess at the structure, which DFT may not use (44 atoms): 14 s on 4 vCPUs (Intel Xeon).", "r²SCAN single point, 5 runs (44 atoms): from 7 s (16 k-points) to 44 s (60 k-points) on 16 vCPUs (Intel Xeon), summing to 1.8 min.", "r²SCAN relaxation, 4 runs: from 16 s (44 atoms, 12 k-points, 2 steps) to 74 s (88 atoms, 2×2×2 k-mesh, 7 steps) on 16 vCPUs (Intel Xeon), summing to 2.2 min.", "r²SCAN single point with band energies, 3 runs: from 19 s (88 atoms, 1 k-point, bands at 5 k-points) to 51 s (44 atoms, 18 k-points, bands at 95 k-points) on 16 vCPUs, summing to 1.8 min.", "r²SCAN single point with band energies, 2 runs (44 atoms, 2 k-points, bands at 5 k-points): 11 to 29 s each on 4 vCPUs (Intel Xeon).", "The learned potential PET-MAD, relaxations of the shaken end members, with the choice of their supercell (88 atoms): 38 s on 4 vCPUs (Intel Xeon).", "HSE06 single point with band energies, 2 runs (44 atoms, 8 k-points, bands at 5 k-points): 60 to 65 s each on 32 vCPUs (Intel Xeon).", "HSE06 single point with band energies, 2 runs (44 atoms, 2 k-points, bands at 5 k-points): 2.9 to 3.2 min each on 16 vCPUs (Intel Xeon).", "icet and the learned potential PET-MAD, search for a special quasirandom structure, and its relaxation to start DFT from (88 atoms): 38 s on 4 vCPUs (Intel Xeon).", "r²SCAN+SOC single point with band energies, 2 runs (44 atoms, 2 k-points, bands at 5 k-points): 25 to 35 s each on 16 vCPUs (Intel Xeon).", "HSE06 single point with unfolded bands (88 atoms, 1 k-point, bands at 5 k-points): 27 min on 16 vCPUs (Intel Xeon).", "Together these used 13 vCPU-hours.", "Its runs, timed or not, include those on its pure end members."]}}